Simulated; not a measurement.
{"formula": "NbN", "space_group": "P-6m2", "property": "dilute substitutional solute", "of": {"solute": "La", "on_the_site_of": "Nb"}, "method": {"name": "r²SCAN supercell, relaxed in a fixed cell and corrected for its strain", "program": "dft", "known_error": "In pure non-magnetic metals, plain r²SCAN missed 22 measured heats of solution by 0.13 eV on average and up to 0.5, 32 changes of volume by 0.6 Å³ and up to 3.8, with transition metals' the worst, and 18 bindings with a vacancy by 0.07 eV and up to 0.2, and all three heats at saturation were 0.3 to 0.7 eV too high; no compound was checked."}, "notes": ["One atom of La took the place of one of Nb in a supercell of 64 atoms that repeats every 9.7 Å, and the atoms were relaxed in the fixed cell.", "No site between the atoms was calculated. Each relaxation kept its starting symmetry, so a lower form with less would have been missed. Zero-point motion and the entropy of vibrations are left out.", "The remaining notes are on the crystal's structure and ground state.", "A real form can lie above another if it is made at high pressure or temperature. DFT can also misrank two forms, as r²SCAN puts rutile above anatase, and hcp Co above bcc."], "structure": {"cell": {"a": 2.953, "c": 2.877}, "sites": [["Nb", "1a", 0, 0, 0], ["N", "1d", "1/3", "2/3", 0.5]], "relaxed_in": "r²SCAN", "starting_structure": "a calculated one from the Materials Project"}, "values": {"replaces": "Nb", "heat_of_solution_from_its_element_eV": 2.4, "chemical_potential_of_the_replaced_atom_for_that_heat_from_its_element_eV": -1.63, "heat_of_solution_at_saturation_eV": 4.59, "change_of_volume_Å3_per_solute_atom": 11.4, "strongest_binding_with_a_neighbouring_vacancy_that_is_not_rare_at_that_chemical_potential_eV": 1.59, "that_vacancy_is_of": "Nb"}, "ground_state": {"method": "r²SCAN", "program": "dft", "energy_above_hull_meV_per_atom": 6, "magnetic_order": "none"}, "notes_on_the_results": {"notes": ["Its heat of solution on Nb is 2.40 eV, counted from double hcp La (space group P6_3/mmc). That is for the growth of the host that favours the solute most, with a chemical potential, counted from the element at 0 K, of −1.63 eV for Nb, in equilibrium with N₂ gas at 1000 K and 1 bar. At saturation the heat on Nb is 4.59 eV, with chemical potentials, counted from the elements at 0 K, of −1.05 eV for La and −0.49 eV for Nb, in equilibrium with solid Nb₂N from the Materials Project and solid La₃Nb₂N₆ from the Materials Project. The higher that is, the less dissolves there. The other elements' sites weren't calculated, and may be cheaper.", "Relaxing moves the nearest atoms: 6 N by 0.16 Å outwards on average. By the cell's stress and the host's bulk modulus, each atom of La would swell the crystal by 11.4 Å³, or 105% of a mean atom's volume. For the fixed cell's strain, 0.13 eV has been taken off its energy there. For so large a misfit, larger cells changed the heats by up to 0.2 eV in our tests. The La itself has next to no moment. The cell has a net moment of 1.49 μB. The heat is that of this magnetic state, though a real metal may screen such moments, and the functional may overstate them.", "Its binding energy with a vacancy of Nb at 2.88 Å is 1.59 eV, so they attract. There the La, which is on Nb, moves 0.33 Å towards the empty site. With other neighbours it is 1.19 eV for Nb at 2.95 Å and 1.10 eV for N at 2.23 Å. Each is counted from the solute and the vacancy in cells of their own, with every cell corrected for its strain. A lone vacancy takes 2.08 eV on Nb and 3.66 eV on N, in the growth for which the heat of solution is given. A kind that takes over 0.3 eV more than the cheapest is rare, and its binding doesn't count.", "The remaining notes are on the crystal's structure and ground state.", "The crystal lies 6 meV per atom above another structure of this formula, one built by analogy with a form of TaN, in space group P-62m."]}, "run_times": {"this_property": ["Choice of a supercell: 4 s on 16 vCPUs (AMD EPYC).", "r²SCAN single point, 3 runs (2 atoms, 6,912 k-points): 8 to 14 s each on 4 vCPUs (AMD EPYC), summing to 32 s.", "r²SCAN single point, 12 runs: from 55 s to 5.6 min (both of those: 63 atoms, 3×3×3 k-mesh, spin-polarised) on 16 vCPUs (AMD EPYC), summing to 35 min.", "r²SCAN relaxation in a fixed cell, 13 runs (3×3×3 k-mesh): from 28 s (64 atoms, 3 steps) to 98 s (64 atoms, spin-polarised, 4 steps) on 16 vCPUs (AMD EPYC), summing to 13 min.", "Together these used 13 vCPU-hours.", "Its runs, timed or not, include those on the perfect crystal, but not any shared ones behind its elements' energies and its competing phases."]}}